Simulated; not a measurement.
{"formula": "C6H14N8O2", "space_group": "C2/c", "property": "relaxed structure and formation energy", "method": {"name": "r²SCAN+rVV10", "program": "dft", "known_error": "On molecular and organic crystals with hydrogen in our tests, none with a Hubbard U, it put 14 formation energies 0.1 eV per atom below their measured enthalpies, and made volumes 5% too small, on average. Its competing phases and elements may have used any of our builds. Put on one zero, their energies agreed within 0.13 meV per atom in nine of ten, but about one magnetic run in fifty ended in another state."}, "notes": ["The hull is built from a list of measured and predicted phases of these elements, in the same method. Most of those were relaxed by a learned potential and then loosely by DFT, which in a few left the potential's cell as it was.", "The formation energy leaves out zero-point energy, which matters with so much hydrogen, and in our tests those of compounds rich in N–H bonds lay 0.06 to 0.19 eV per atom below their measured enthalpies.", "The cohesive energy is relative to free atoms, and not to free molecules.", "An organic compound can lie far above the hull and still keep, since its bonds change only over high barriers.", "The groups are judged by their atoms' distances, and leave out bonds to metals.", "A label such as C1 counts that element's sites, in the structure's order.", "The formation energy is relative to graphite, H₂ molecules, O₂ molecules and N₂ molecules.", "Our list of phases has no other structure of this formula, so none was compared.", "In a crystal of molecules, the gap in r²SCAN+rVV10 was typically 35 to 45% narrower than by G₀W₀ in our tests."], "values": {"formation_energy_eV_per_atom": -0.204, "energy_above_hull_meV_per_atom": 208, "cohesive_energy_eV_per_atom": 4.31, "band_gap_eV": 5.39, "gap_is_direct": false, "least_direct_gap_eV": 5.44, "density_g_per_cm3": 1.48, "volume_Å3_per_atom": 8.62, "magnetic_order": "none", "covalent_groups_of_non_metals_per_formula_unit": {"C6H10N8": 1, "H2O": 2}, "dimensions_of_bonding": 0, "is_polar": false, "nearest_neighbours_Å": {"H–O": 0.98, "H–N": 1.06, "C–H": 1.09, "N–N": 1.29, "C–N": 1.32}, "neighbours": {"C1 and C3": "2 H at 1.09 to 1.10 Å (106 to 107° apart) and 2 C at 1.48 to 1.52 Å (C–C–C 111 to 113°)", "C2": "2 N at 1.32 and 1.34 Å (107° apart) and 1 C at 1.48 Å", "H1, H2, H3 and H4": "1 C at 1.09 to 1.10 Å", "H5 and H7": "1 O at 0.98 to 0.99 Å, facing 1 N at 1.80 to 1.85 Å (O–H···N 169 to 171°)", "H6": "1 N at 1.06 Å, facing 1 O at 1.58 Å (N–H···O 177°)", "O": "2 H at 0.98 and 0.99 Å (107° apart)", "N1": "1 C at 1.32 Å and 1 N at 1.35 Å (C–N–N 106°)", "N2 and N4": "2 N at 1.29 to 1.35 Å (106 to 111° apart)", "N3": "1 H at 1.06 Å, 1 N at 1.33 Å and 1 C at 1.34 Å (N–N–C 109°)"}, "lowest_mixture_of_other_formulas": [{"formula": "C3H6N6", "space_group": "P2_1/c", "share_of_atoms": 0.417, "formation_energy_eV_per_atom": -0.23}, {"formula": "NH4CH2O2N", "space_group": "Ibam", "share_of_atoms": 0.367, "formation_energy_eV_per_atom": -0.731, "structure_is_from": "the Materials Project"}, {"formula": "NH3", "space_group": "P2_13", "share_of_atoms": 0.133, "formation_energy_eV_per_atom": -0.365, "structure_is_from": "the Materials Project"}, {"formula": "C", "share_of_atoms": 0.083}], "energy_above_that_mixture_meV_per_atom": 208}, "measured": ["Measured at 294 K: a = 6.994 Å, b = 11.590 Å, c = 14.097 Å and β = 100.72° (Xin and Tong, Acta Crystallographica E, 2010; COD 2228243). The relaxed volume is 7.9% smaller. In the measured cell, the relaxed fractional coordinates put every atom but H within 0.14 Å of its measured place, and every H within 0.28 Å. A measured place of H is often rough, above all where it was found with X-rays, which hardly see H and put it too near the atom that it is bonded to.", "Measured: volume 9.36 Å³/atom (294 K, diffraction)."], "structure": {"cell": {"a": 6.575, "b": 11.485, "c": 13.957, "beta": 101.18}, "sites": [["C", "8f", 0.2128, 0.1604, 0.3806], ["C", "8f", 0.2226, 0.0352, 0.3575], ["C", "8f", 0.2526, 0.3152, 0.5101], ["H", "8f", 0.0616, 0.1948, 0.3446], ["H", "8f", 0.1063, 0.355, 0.4742], ["H", "8f", 0.1247, 0.1438, 0.5211], ["H", "8f", 0.1726, 0.2936, 0.6523], ["H", "8f", 0.2109, 0.3089, 0.8859], ["H", "8f", 0.235, 0.4641, 0.7934], ["H", "8f", 0.2546, 0.0807, 0.0453], ["O", "8f", 0.1999, 0.3941, 0.8864], ["N", "8f", 0.2082, 0.0543, 0.9157], ["N", "8f", 0.2249, 0.1509, 0.8627], ["N", "8f", 0.2469, 0.0081, 0.7712], ["N", "8f", 0.2482, 0.1242, 0.7757]], "relaxed_in": "r²SCAN+rVV10", "before_relaxation": {"source": "a measured one from the Crystallography Open Database", "space_group": "C2/c", "cell": {"a": 6.994, "b": 11.59, "c": 14.097, "beta": 100.72}, "sites": [["C", "8f", 0.225, 0.1611, 0.3831], ["C", "8f", 0.2317, 0.0365, 0.3601], ["C", "8f", 0.2488, 0.3137, 0.5098], ["H", "8f", 0.1009, 0.1922, 0.3512], ["H", "8f", 0.1261, 0.3459, 0.4771], ["H", "8f", 0.1475, 0.1493, 0.5162], ["H", "8f", 0.1737, 0.2994, 0.6428], ["H", "8f", 0.2153, 0.3177, 0.8886], ["H", "8f", 0.243, 0.4645, 0.7751], ["H", "8f", 0.2497, 0.0847, 0.0576], ["O", "8f", 0.2175, 0.3909, 0.8848], ["N", "8f", 0.2213, 0.0506, 0.9175], ["N", "8f", 0.2321, 0.1465, 0.8643], ["N", "8f", 0.2479, 0.0053, 0.7749], ["N", "8f", 0.2483, 0.1199, 0.7778]]}}, "notes_on_the_results": {"notes": ["DFT reaches this structure both by itself and after a learned potential has taken the relaxation's first steps. No distortion of lower symmetry was looked for, except any that an order of spins or orbitals brings, so the crystal may be unstable against one.", "Its volume ends 8% smaller than in the measured structure from which it began. The calculation leaves out thermal and zero-point expansion.", "The strongest bonds, judged by their lengths, form separate C₆H₁₀N₈ and H₂O groups, and the shortest contact between those is H–O at 1.58 Å. Between atoms other than H it is O–N at 2.64 Å.", "The relaxed crystal is itself among the listed phases, and the Materials Project or the COD lists a sample in its space group.", "No moments survive from a start with parallel spins.", "The band gap is indirect, from a point near k = (0.2, 0, 0.17) to a point near k = (0.54, 0, −0.56). The least direct gap lies at a point near k = (0.47, 0, −0.33). Here k is in the reciprocal axes of the conventional cell."]}, "run_times": {"relaxation_and_ground_state": ["The learned potential PET-MAD, first guess at the structure, which DFT may not use (60 atoms): 49 s on 4 vCPUs (AMD EPYC).", "r²SCAN+rVV10 single point, 2 runs (60 atoms, 24 k-points, spin-polarised): 10 to 13 s each on 16 vCPUs (AMD EPYC).", "r²SCAN+rVV10 relaxation, 4 runs (60 atoms): from 15 s (12 k-points, 7 steps) to 31 s (24 k-points, 15 steps) on 16 vCPUs (AMD EPYC), summing to 79 s.", "r²SCAN+rVV10 single point with band energies, 2 runs (60 atoms, 24 k-points): 14 s (bands at 33 k-points) and 22 s (bands at 68 k-points) on 16 vCPUs (AMD EPYC).", "Together these used 40 vCPU-minutes."]}}